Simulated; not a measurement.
{"formula": "Ba8Ag3Au2", "space_group": "Cmmm", "property": "relaxed structure and formation energy", "method": {"name": "r²SCAN", "program": "dft", "known_error": "On alloys and other crystals with few anions or none in our tests, it missed measured formation enthalpies by 0.05 eV per atom and volumes by 1.5% on average. Its competing phases and elements may have used any of our builds. Put on one zero, their energies agreed within 0.13 meV per atom in nine of ten, but about one magnetic run in fifty ended in another state."}, "notes": ["A learned potential took the relaxation's first steps, and DFT finished it. No distortion of lower symmetry was looked for, except any that an order of spins or orbitals brings, so the crystal may be unstable against one.", "The values with spin–orbit coupling rest on a further run, with no atom moved and the spins started along c. All the others leave it out.", "The hull is built from a list of measured and predicted phases of these elements, in the same method. Most of those were relaxed by a learned potential and then loosely by DFT, which in a few left the potential's cell as it was.", "In our tests the cohesive energies of 22 transition metals missed by 0.4 eV per atom on average, and a compound carries its elements' errors in proportion.", "The states at the Fermi level are averaged over about 0.1 eV.", "A label such as Ba1 counts that element's sites, in the structure's order.", "The formation energy is relative to bcc Ba, fcc Ag and fcc Au.", "Our list of phases has no other structure of this formula, so none was compared."], "caution": "Some of these results are doubtful; see the notes after them.", "structure": {"cell": {"a": 11.433, "b": 16.049, "c": 5.685}, "sites": [["Ba", "4i", 0, 0.1287, 0], ["Ba", "4i", 0, 0.3739, 0], ["Ba", "8q", 0.2464, 0.3723, 0.5], ["Ag", "2c", 0.5, 0, 0.5], ["Ag", "4g", 0.2496, 0, 0], ["Au", "4j", 0, 0.2471, 0.5]], "relaxed_in": "r²SCAN", "before_relaxation": {"source": "a calculated one from the Alexandria database", "space_group": "Cmmm", "cell": {"a": 11.514, "b": 16.328, "c": 5.735}, "sites": [["Ba", "4i", 0, 0.1272, 0], ["Ba", "4i", 0, 0.3751, 0], ["Ba", "8q", 0.2465, 0.3738, 0.5], ["Ag", "2c", 0.5, 0, 0.5], ["Ag", "4g", 0.2477, 0, 0], ["Au", "4j", 0, 0.2459, 0.5]]}}, "values": {"formation_energy_eV_per_atom": -0.339, "energy_above_hull_meV_per_atom": 48, "cohesive_energy_eV_per_atom": 2.78, "band_gap_eV": 0.0, "states_at_fermi_level_per_eV_per_atom": 0.92, "unenhanced_sommerfeld_coefficient_mJ_per_K2_per_mol_of_atoms": 2.16, "density_g_per_cm3": 5.78, "volume_Å3_per_atom": 40.12, "magnetic_order": "ferromagnetic", "kind_of_order_is_decided_in_this_method": false, "net_moment_μB_per_formula_unit": 0.48, "formation_energy_with_spin_orbit_eV_per_atom": -0.342, "band_gap_with_spin_orbit_eV": 0.0, "dimensions_of_bonding": 3, "is_polar": false, "nearest_neighbours_Å": {"Ba–Au": 3.42, "Ba–Ag": 3.48}, "neighbours": {"Ba1": "2 Au at 3.42 Å, 2 Ag at 3.52 Å and 6 Ba (1 at 3.93, 4 at 4.06 and 1 at 4.13 Å)", "Ba2": "4 Ag (2 at 3.49 and 2 at 3.51 Å), 2 Au at 3.50 Å and 6 Ba (1 at 3.93, 4 at 4.00 and 1 at 4.05 Å)", "Ba3": "2 Au at 3.46 and 3.48 Å, 3 Ag (1 at 3.48 and 2 at 3.50 Å) and 6 Ba at 3.93 to 4.10 Å", "Ag1": "8 Ba (4 at 3.48 and 4 at 3.49 Å) [cube]", "Ag2": "8 Ba (4 at 3.50, 2 at 3.51 and 2 at 3.52 Å)", "Au": "8 Ba at 3.42 to 3.50 Å [cube]"}, "lowest_mixture_of_other_formulas": [{"formula": "BaAg", "space_group": "Pnma", "share_of_atoms": 0.462, "formation_energy_eV_per_atom": -0.267, "structure_is_from": "the Materials Project"}, {"formula": "Ba3Au", "space_group": "P6_322", "share_of_atoms": 0.308, "formation_energy_eV_per_atom": -0.436, "structure_is_from": "our own calculations"}, {"formula": "Ba2Au", "space_group": "Fd-3m", "share_of_atoms": 0.231, "formation_energy_eV_per_atom": -0.562, "structure_is_from": "Alexandria"}], "energy_above_that_mixture_meV_per_atom": 48}, "notes_on_the_results": {"notes": ["The magnetic order is undecided, since no order with opposed spins was tried. DFT often gives a metal weak moments that the real one lacks, so this one's may not be real.", "Its states at the Fermi level have no value with spin–orbit coupling, since the ground state and the further runs with it and without it don't all have the same net moment, which may or may not be the coupling's doing."]}, "run_times": {"relaxation_and_ground_state": ["The learned potential PET-MAD, first guess at the structure, which DFT may not use (13 atoms): 28 s on 4 vCPUs (AMD EPYC).", "r²SCAN single point, 4 runs (13 atoms): from 17 s (54 k-points, light settings) to 70 s (16 k-points, spin-polarised) on 4 vCPUs (Intel Xeon), summing to 3.5 min.", "r²SCAN relaxation, 4 runs (13 atoms): from 12 s (180 k-points, 3 steps) to 2.1 min (80 k-points, spin-polarised, 6 steps) on 16 vCPUs, summing to 3.2 min.", "r²SCAN single point with band energies (13 atoms, 180 k-points, bands at 86 k-points, spin-polarised): 1.9 min on 16 vCPUs (Intel Xeon).", "r²SCAN single point with density of states (13 atoms, 45 k-points, 360-point k-mesh for the density of states, spin-polarised): 78 s on 16 vCPUs (Intel Xeon).", "r²SCAN+SOC single point with density of states (13 atoms, 45 k-points, 360-point k-mesh for the density of states): 4.1 min on 16 vCPUs (Intel Xeon).", "Together these used 3.1 vCPU-hours."]}}